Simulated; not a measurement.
{"formula": "MgCdSn2As4", "space_group": "I-4", "property": "self-trapping of a carrier as a small polaron", "of": {"carrier": "hole"}, "method": {"name": "r²SCAN+rVV10 supercell at one k-point, searched from several distortions in PBEsol, with the carrier's self-interaction avoided by taking its energy from an orbital of the distorted, neutral cell and its forces from a run with a twentieth of it", "program": "VASP 6.6.1, with our DFT code for the permittivities", "known_error": "In 34 cases in oxides and halides, of which only three were free holes, it agreed with measurement on whether a carrier traps itself."}, "notes": ["A starting distortion around a single atom was calculated for As, and for no other element.", "Only a few of the crystal's bonds and sites were distorted, so a trap elsewhere isn't ruled out.", "The values leave out spin–orbit coupling."], "caution": "The crystal's structure or ground state is in some doubt; see the notes after the results.", "structure": {"cell": {"a": 6.094, "c": 11.909}, "sites": [["Mg", "2a", 0, 0, 0], ["Cd", "2c", 0, 0.5, 0.25], ["Sn", "2b", 0, 0, 0.5], ["Sn", "2d", 0, 0.5, 0.75], ["As", "8g", 0.2469, 0.2521, 0.8765]], "relaxed_in": "r²SCAN+rVV10", "starting_structure": "a calculated one from the Open Quantum Materials Database"}, "values": {"trapping_energy_eV": 0.0}, "ground_state": {"method": "r²SCAN+rVV10", "program": "our DFT code", "energy_above_hull_meV_per_atom": 0, "magnetic_order": "none"}, "notes_on_the_results": {"notes": ["The supercell has 48 atoms, and its images lie 11.3 Å apart. In that cell, at one mean-value k-point, away from Γ, VASP relaxed one starting distortion with PBEsol, in which it never bound the hole, and then that one with r²SCAN+rVV10. In r²SCAN+rVV10, at that k-point, the undistorted cell's highest filled orbital is 78% on As, 12% on Sn and 8% on Cd, counting only what lies within spheres about the atoms.", "No self-trapped hole was found. From the likeliest starting structure it spread too far to count as localised in both functionals, even when the forces that it exerts on the atoms were artificially increased. So the trapping energy is given as 0. A large polaron, wider than the cell, isn't ruled out.", "The remaining notes are on the crystal's structure and ground state.", "At its size, the gap in r²SCAN+rVV10 is typically 20 to 40% too narrow, by our tests, and can be under half the real one."]}, "run_times": {"this_property": ["Our DFT code, r²SCAN single point, 2 runs (8 atoms): 11 s (4×4×4 k-mesh) and 19 s (200 k-points) on 4 vCPUs (AMD EPYC).", "Our DFT code, r²SCAN single point with band energies, 2 runs (8 atoms, 5×5×5 k-mesh): 12 s (bands at 3 k-points) and 30 s (bands at 97 k-points) on 4 vCPUs (AMD EPYC).", "Our DFT code, r²SCAN DFPT Γ-point phonons, permittivity and Born charges with their ground state (8 atoms, 200 k-points, further k-points of its own for the field's response): 2.8 min on 16 vCPUs (AMD EPYC)."]}}